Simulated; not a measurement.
{"series": "B in place of Si at the interfaces of NiSi (MnP type)", "what_changes": "the other material or the faces that meet", "about": "These values are gathered from the members' own records, and the series may have further members that aren't given here. A pair of members is compared in the methods that have both. The methods disagree on it if two put it in opposite orders, each by more than any stated margin, and it's otherwise too close to tell if one is within that margin. Signs are counted likewise. A percentage is null where the mean size is within the margin. Agreement between methods doesn't show that they're right.", "quantities": [{"quantity": "segregation energy, in eV: the guest's lowest form at the interface less its lowest in the bulk, so negative where it's bound", "methods_and_checks": [{"for": ["coincidence interface of Pnma NiSi(010) with two sheets of graphene"], "about": "r²SCAN+rVV10 relaxations, from a learned potential's search, with the other methods as single points on those structures, scaled to their own lattices. They're at 0 K, with one guest in a small periodic cell. A guest is kept to its named sort of site, in the bulk too, though it may prefer another. In our tests on 6 cases at interfaces, twice the area moved the lowest segregation energy by 0.04 eV on average (8% of the mean size, and at most 0.11 eV), and the change in the work of separation by 0.07 eV on average (8% of the mean size, and at most 0.18 eV). Harder searches on other potentials found a form over 0.05 eV lower, in the bulk or at the interface, in none of 20 random cases, and on the faces in 4 of 20. None of those tests had a compound wire or SiO2. Too few measurements could be compared to pass or fail our segregation energies at interfaces. Against the only one, a loosely measured enthalpy at Al's interface with Al₂O₃, r²SCAN bound the guest too weakly, by 57% of the measured size."}, {"for": ["coincidence interface of Pnma NiSi(010) with Ta-terminated WC-type TaN(0001)"], "about": "r²SCAN relaxations, from a learned potential's search, with the other methods as single points on those structures, scaled to their own lattices. They're at 0 K, with one guest in a small periodic cell. A guest is kept to its named sort of site, in the bulk too, though it may prefer another. In our tests on 6 cases at interfaces, twice the area moved the lowest segregation energy by 0.04 eV on average (8% of the mean size, and at most 0.11 eV), and the change in the work of separation by 0.07 eV on average (8% of the mean size, and at most 0.18 eV). Harder searches on other potentials found a form over 0.05 eV lower, in the bulk or at the interface, in none of 20 random cases, and on the faces in 4 of 20. None of those tests had a compound wire or SiO2. Too few measurements could be compared to pass or fail our segregation energies at interfaces. Against the only one, a loosely measured enthalpy at Al's interface with Al₂O₃, r²SCAN bound the guest too weakly, by 57% of the measured size."}], "members": [{"member": "coincidence interface of Pnma NiSi(010) with two sheets of graphene", "r²SCAN+rVV10": -0.78, "rev-vdW-DF2": -0.7, "RPBE+D4": -0.51}, {"member": "coincidence interface of Pnma NiSi(010) with Ta-terminated WC-type TaN(0001)", "note": "The clean interface already has Si near a site of the crystal's Ni (1.1 Å from the plane). Sites here are named by their atoms in the clean cell. So a guest or vacancy in such an atom's place is really on the other sublattice, and its binding includes that antisite's removal, while the other element in its place restores the crystal's order.", "r²SCAN": -0.83, "PBEsol": -0.66, "RPBE": -0.79}]}]}